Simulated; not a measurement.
{"formula": "Sr2AmO4", "space_group": "Pbam", "property": "band gap", "method": {"name": "HSE06, without phonons or spin–orbit coupling", "program": "our DFT code", "known_error": "We have no test on such magnets, and in our tests on four magnetic dioxides of actinides HSE06 missed the measured gap by 0.3 eV on average."}, "notes": ["Whether the gap is direct is judged in the zone of the magnetic cell, which is twice as large as the crystal's primitive cell and folds its bands.", "With americium this gap may depend on the code: in our one test, of its diiodide, VASP's was 0.4 eV narrower than our DFT code's.", "Spin–orbit coupling, which is left out, splits a partly filled f shell, and may change this gap markedly.", "The remaining notes are on the crystal's structure and ground state.", "Nearly all the compounds of Am from which the hull is built are copies of like elements' compounds, so a missing competing phase is likelier than usual.", "A partly filled 5f shell has several states in r²SCAN, and a calculation can end in one that is up to 0.1 eV per atom above the lowest, with another gap and another ranking of the magnetic orders. In our tests against measurement, r²SCAN bound trivalent americium too weakly, by about 0.8 eV for each Am atom, and tetravalent by 0.4. So it can make americium divalent where it really isn't.", "r²SCAN puts the filled 5f levels of americium too high and the empty ones too low, so the real gap may be much wider than r²SCAN's, as it was by 1.5 to 2 eV in our tests of three dioxides.", "r²SCAN can choose the wrong magnetic order, or give one to a crystal that really has none."], "caution": "The crystal's structure or ground state is in some doubt; see the notes after the results.", "values": {"band_gap_eV": 2.8, "gap_type": "indirect", "least_direct_gap_eV": 2.84, "band_gap_with_spin_orbit_eV": null}, "structure": {"cell": {"a": 6.102, "b": 10.221, "c": 3.609}, "sites": [["Sr", "4g", 0.0658, 0.3201, 0], ["Am", "2b", 0, 0, 0.5], ["O", "4g", 0.2221, 0.0459, 0], ["O", "4h", 0.141, 0.8072, 0.5]], "relaxed_in": "r²SCAN", "starting_structure": "a guess, made by putting other elements into another crystal's structure, with its cell estimated from like compounds, by learned potentials and a fit to DFT's volumes"}, "ground_state": {"method": "r²SCAN", "program": "our DFT code", "energy_above_hull_meV_per_atom": 0, "band_gap_eV": 0.89, "band_gap_with_spin_orbit_eV": 0.71, "magnetic_order": "antiferromagnetic"}, "notes_on_the_results": {"notes": ["HSE06 with spin–orbit coupling isn't set up here for magnets. The change that the coupling makes in r²SCAN would leave a gap of 2.62 eV, but what it does to this partly filled shell there needn't hold in HSE06.", "The remaining notes are on the crystal's structure and ground state.", "The ground state's moments on americium are the spins alone, without the orbital moments that spin–orbit coupling brings. The real moments on americium, and their order, may be quite different, or they may vanish."]}, "run_times": {"this_property": ["Our DFT code, HSE06 single point with band energies, 2 runs (28 atoms, 18 k-points, bands at 4 k-points, spin-polarised): 6.7 to 9.9 min each on 16 vCPUs.", "Our DFT code, PBEsol+U single point, 2 runs (28 atoms, 8 k-points, spin-polarised): 10 to 13 s each on 4 vCPUs (AMD EPYC).", "Our DFT code, PBEsol+U search for the lowest filling of the orbitals (28 atoms, 8 k-points, spin-polarised, light settings): 4.2 min on 4 vCPUs (Intel Xeon).", "Together these used 4.7 vCPU-hours."]}}